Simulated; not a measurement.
{"formula": "Li2HfTiRh2Sn2", "space_group": "P-4m2", "property": "band gap", "method": {"name": "HSE06, without phonons or spin–orbit coupling, but for the values that name the coupling", "program": "dft", "known_error": "In our tests on 13 compounds of Ru, Rh or Os without moments, to which it gave under 2.3 eV, HSE06's gap was always wider than the measured one, by 0.35 eV on average."}, "notes": ["HSE06's band edges were sought on its k-mesh, at points where the ground state's bands lie at or near their edges, and where its own levels pointed to a narrower gap. So a place that symmetry doesn't fix is usually taken from those bands, and is only rough.", "The change that spin–orbit coupling makes to the gap is from HSE06 made self-consistent with it.", "Coordinates of k are in the reciprocal axes of the conventional cell."], "structure": {"cell": {"a": 4.479, "c": 6.344}, "sites": [["Li", "2g", 0, 0.5, 0.2624], ["Hf", "1a", 0, 0, 0], ["Ti", "1c", 0.5, 0.5, 0.5], ["Rh", "2g", 0, 0.5, 0.7448], ["Sn", "1b", 0.5, 0.5, 0], ["Sn", "1d", 0, 0, 0.5]], "relaxed_in": "r²SCAN", "starting_structure": "a calculated one from the Open Quantum Materials Database"}, "values": {"band_gap_eV": 1.63, "gap_type": "indirect", "valence_top_at": "R", "conduction_bottom_at": "M", "least_direct_gap_eV": 1.81, "least_direct_gap_at": "near k = (0.25, 0, 0)", "band_gap_with_spin_orbit_eV": 1.59, "least_direct_gap_with_spin_orbit_eV": 1.75}, "ground_state": {"method": "r²SCAN", "program": "dft", "energy_above_hull_meV_per_atom": 0, "band_gap_eV": 1.27, "band_gap_with_spin_orbit_eV": 1.26, "magnetic_order": "none"}, "run_times": {"this_property": ["HSE06 single point with band energies, 2 runs (8 atoms): 14 s (32 k-points, bands at 2 k-points) and 31 s (108 k-points, bands at 7 k-points) on 16 vCPUs (Intel Xeon).", "HSE06+SOC single point with band energies (8 atoms, 32 k-points, bands at 2 k-points): 78 s on 16 vCPUs (Intel Xeon).", "Together these used 33 vCPU-minutes."]}}